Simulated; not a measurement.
{"formula": "Sr6RhIr", "space_group": "Amm2", "property": "one free layer's structure and bands, and the energy to peel it off the crystal", "method": {"name": "r²SCAN+rVV10", "program": "dft", "known_error": "In our tests its exfoliation energies lay within the wide scatter of measurements for three crystals and 35% under the one measurement for a fourth, and of gapless layers only graphene has been compared, whose work function it put 0.3 eV too low."}, "notes": ["The layer is polar, so its work functions are for its lower face and then its upper one, by the heights in its structure.", "The layer's values leave out spin–orbit coupling.", "The layer was relaxed with about 14 Å of vacuum between its images, keeping its symmetry, and wasn't tested for distortions or unstable vibrations. Its cell is converged to about 0.3% by its stress, with any steps made between relaxations in fixed cells.", "The space group and the ground state are the bulk crystal's, as are the sizes of the errors in the later notes, though their warnings about the method hold for the layer too."], "caution": "Some of these results are doubtful; see the notes after them.", "values": {"exfoliation_energy_meV_per_Å2": 47.3, "exfoliation_energy_meV_per_atom": 249, "layer_band_gap_eV": 0.0, "layer_states_at_fermi_level_per_eV_per_atom": 0.6, "layer_work_function_eV": [2.85, 2.84], "layer_step_in_vacuum_level_eV": 0.01, "layer_magnetic_order": "none", "layer_thickness_between_outermost_nuclei_Å": 4.37, "layer_strain_when_freed_percent": {"least": 0.1, "greatest": 0.7}, "layer_spacing_in_the_crystal_Å": 6.87, "shortest_contact_between_layers_Å": 4.32}, "structure": {"free_layer": {"layer_group_in_its_standard_setting": "pmm2", "cell": {"a": 4.257, "b": 9.97, "gamma": 90.0}, "columns": ["element", "x", "y", "height_Å"], "atoms": [["Sr", 0.0, 0.0, -2.184], ["Sr", 0.5, 0.3263, -1.313], ["Sr", 0.5, 0.6737, -1.313], ["Sr", 0.0, 0.1786, 1.303], ["Sr", 0.0, 0.8214, 1.303], ["Sr", 0.5, 0.5, 2.184], ["Rh", 0.5, 0.0, -0.148], ["Ir", 0.0, 0.5, 0.136]], "relaxed_in": "r²SCAN+rVV10"}, "bulk_crystal": {"cell": {"a": 9.902, "b": 4.255, "c": 13.741}, "sites": [["Sr", "2a", 0, 0, 0], ["Sr", "2b", 0.5, 0, 0.1767], ["Sr", "4c", 0.1805, 0, 0.7409], ["Sr", "4c", 0.3241, 0, 0.4346], ["Rh", "2a", 0, 0, 0.3461], ["Ir", "2b", 0.5, 0, 0.8294]], "relaxed_in": "r²SCAN+rVV10", "starting_structure": "a calculated one from the Open Quantum Materials Database"}}, "ground_state": {"method": "r²SCAN+rVV10", "program": "dft", "energy_above_hull_meV_per_atom": 31, "magnetic_order": "none"}, "notes_on_the_results": {"notes": ["Those differ slightly, which adds to the error of any difference between the runs, and can by itself fail a check.", "The shortest contact between the crystal's layers is Sr–Sr, which may be partly a chemical bond, unlike those in the van der Waals crystals of our tests."]}, "run_times": {"this_property": ["r²SCAN+rVV10 single point, 10 runs (8 atoms, 780 k-points): 32 to 60 s each on 16 vCPUs (AMD EPYC), summing to 7.2 min.", "r²SCAN+rVV10 single point, 2 runs (8 atoms, 78 k-points, cell with vacuum): 96 s to 2.2 min each on 4 vCPUs (AMD EPYC).", "r²SCAN+rVV10 single point, 2 runs (8 atoms, 78 k-points, spin-polarised, cell with vacuum): 2.4 to 2.7 min each on 16 vCPUs (AMD EPYC).", "r²SCAN+rVV10 relaxation in a fixed cell, 4 runs (8 atoms, 78 k-points, cell with vacuum): from 82 s (3 steps) to 2.8 min (6 steps) on 16 vCPUs (AMD EPYC), summing to 7.4 min.", "r²SCAN+rVV10 single point with band energies (8 atoms, 78 k-points, bands at 84 k-points, cell with vacuum): 59 s on 16 vCPUs (AMD EPYC).", "Together these used 5.7 vCPU-hours."]}}